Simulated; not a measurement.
{"formula": "Ta4GeSi", "space_group": "P4/mcc", "property": "Bader charges", "method": {"name": "r²SCAN, with Bader's analysis of the density", "program": "our DFT code", "known_error": "In our tests on over 100 crystals, our DFT code's and VASP's mean charges of an element differed by 0.01 e in the median, and by about 0.3 e at most, in perchlorates, where our DFT code's match a calculation with all the electrons."}, "notes": ["A Bader charge is not an oxidation state: in a salt it's usually smaller, and in an alloy it also counts how the atoms share the space.", "Our own script averages the atoms' charges, and gives any maximum of the density on a bond between two like atoms of a non-metal or metalloid to those atoms.", "Electrons between the atoms, as in an electride, count as an atom's unless the density has a maximum there.", "The values leave out spin–orbit coupling."], "structure": {"cell": {"a": 6.193, "c": 5.121}, "sites": [["Ta", "8m", 0.1685, 0.3439, 0], ["Ge", "2a", 0, 0, 0.25], ["Si", "2c", 0.5, 0.5, 0.25]], "relaxed_in": "r²SCAN", "starting_structure": "a calculated one from the Alexandria database"}, "values": {"mean_charges_e": {"Ta": 0.67, "Ge": -1.29, "Si": -1.4}, "mean_basin_volumes_Å3": {"Ta": 16.3, "Ge": 17.2, "Si": 15.8}}, "ground_state": {"method": "r²SCAN", "program": "our DFT code", "energy_above_hull_meV_per_atom": 36, "magnetic_order": "none"}, "notes_on_the_results": {"notes": ["The remaining notes are on the crystal's structure and ground state.", "Spin–orbit coupling takes the ground state's density of states at the Fermi level from 0.55 to 0.41 per eV per atom."]}, "run_times": {"this_property": ["Our DFT code, r²SCAN single point with Bader charges (12 atoms, 432 k-points): 59 s on 4 vCPUs (AMD EPYC)."]}}